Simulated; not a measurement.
{"fragment": "MoO(PhEt)", "formula": "MoC8H10O", "abbreviations": {"PhEt": "ethylbenzene, C8H10"}, "face": "Mo(321)", "about": "Part of a network of reactions for the thermal atomic layer deposition of Mo on itself. The slab was cut from the crystal at rev-vdW-DF2's lattice (a = 3.149 Å), and is 8.2 Å thick, with its lowest 45% of atoms held. It has narrow (110) terraces, between close-packed steps. In rev-vdW-DF2's tests of this slab with Cl, CO and an adatom, a finer k-mesh than the energies' moved an energy of adsorption by up to 0.02 eV (0.9%), a wider cell (where the site was the same) by 0.010 eV (0.5%), and more held layers by 0.007 eV (0.4%), where the percentages are of those energies' mean size.", "method": "Plane-wave PAW DFT. rev-vdW-DF2 made the structures and vibrations, from starts that learned potentials proposed, and r²SCAN+rVV10, optB88-vdW and RPBE are single points on those structures. optB88-vdW is close kin to rev-vdW-DF2, so their agreement shows little, and RPBE has no dispersion, so it binds large fragments too weakly. A star marks what is adsorbed. Each fragment is alone in its cell on a clean face, where a film that grows is crowded and rough. Energies are electronic, with no zero-point energy unless they say so. The slab is Mo99, with its lowest 45 atoms held, in a cell of 1.67 nm² by 25 Å, with a dipole correction. Its k-mesh is 2×2 shifted for structures and 2×2 shifted for energies, which are extrapolated from a Gaussian smearing of 0.2 eV. Each energy had a search for lower electronic states. rev-vdW-DF2's also tested for a magnet, and the other methods have spin only where it found one. Free molecules and solids were relaxed in rev-vdW-DF2 too, in cells and meshes of their own, and each method has one cutoff for them and the slab. Atoms count as bonded within 1.22 times the sum of their covalent radii plus 0.1 Å, and hollows of different stacking aren't told apart. Wavenumbers are with the slab held still, so by the reduced mass the stretch of a bond to one of its atoms is too low, by up to about half where that atom is much the lighter.", "search": "The learned potential PET-MAD relaxed 112 starts, which were made by docking it at random sites. It then tried 96 changes to the lowest. Another learned potential relaxed 144 more starts. DFT relaxed 6 of the proposed structures. Its state came from none of those searches' starts, but from a second search or a saddle's descent.", "known_errors": ["Against 9 binding energies of H, O and small molecules on Ru, Rh and Ir, derived from measurements, the mean absolute error was 0.33 eV (29% of the mean size) in rev-vdW-DF2, 0.49 (43%) in r²SCAN+rVV10, 0.33 (29%) in optB88-vdW and 0.29 (25%) in RPBE. In rev-vdW-DF2, all of them were too strong. RPBE's error is mostly that of NH₃ and two alkanes, which it binds too weakly or not at all. In rev-vdW-DF2, 7 differences between them of over 0.2 eV (0.61 on average) were 25% off, and 100% had the right sign. So rev-vdW-DF2 missed our pass mark (0.2 eV and 25%, with differences under 50% off and 85% right in sign). Trends between faces are barely tested. No measured case had a halogen, a precursor or a large ligand, or was on Mo or a compound.", "In all 26 whole reactions that were checked against tabulated enthalpies (of metal halides, carbonyls and RuO₄), all four methods put the way from the gaseous precursor to the film too far uphill, by a mean 1.6 to 1.9 eV a molecule (47% to 57% of the mean size). Their spread doesn't show this error, and how it's shared among the steps is unknown.", "A random 75 early fragments were searched again, about three times as hard and from another seed. In rev-vdW-DF2 that found a state over 0.1 eV lower (3% of a mean formation energy) in 6 of them, by at most 0.8 eV. The larger ones among them had had about 50 to 65 starts on PET-MAD, where later ones have 112."], "first_starts_that_became_something_else_on_PET-MAD": {"MoHO(cyclo[C(CH2CH3)CHCCHCHCH])*": 2, "Mo(PhEt)* + O*": 2, "Mo(cyclo[C(CH2CH3)CHCHCHCHOCH])*": 1, "MoO(cyclo[C(CH)CHC(CH2CH3)CHCH])* + H*": 1, "others": 3}, "formation_energy_eV": {"reaction": "Mo(solid) + 8 CH4(g) + H2O(g) → MoO(PhEt)* + 12 H2(g)", "rev-vdW-DF2": 3.34, "r²SCAN+rVV10": 3.94, "optB88-vdW": 3.37, "RPBE": 6.65, "range": "3.31 eV, 77% of their mean size (0.60 eV without RPBE)", "signs": "agree"}, "in_rev-vdW-DF2": {"bonded": "Mo to 6 Mo; C to 2 Mo (×4); C to 1 Mo (×2); O to 2 Mo", "bonds_to_the_slab_Å": {"Mo1–Mo(s)": [2.41, 2.6, 2.75, 2.86, 3.04, 3.09], "C9–Mo(s)": [2.48, 2.65], "C10–Mo(s)": [2.41, 2.55], "C12–Mo(s)": [2.41, 2.42], "C14–Mo(s)": [2.2], "C16–Mo(s)": [2.43, 2.69], "C18–Mo(s)": [2.21], "O20–Mo(s)": [2.03, 2.06]}, "own_bonds_Å": {"C2–C6": 1.53, "C6–C9": 1.52, "C9–C10": 1.48, "C10–C12": 1.48, "C12–C14": 1.44, "C14–C16": 1.44, "Mo1–C18": 2.62, "C9–C18": 1.48, "C16–C18": 1.48, "Mo1–O20": 2.08}, "bader_charge_e": -1.9, "bader_charges_e": {"Mo1": 0.41, "C2": 0.03, "C6": 0.04, "C9": -0.16, "C10": -0.24, "C12": -0.26, "C14": -0.17, "C16": -0.22, "C18": -0.25, "O20": -1.11}, "work_function_eV": {"clean": 4.46, "with_it": 4.04}, "d_band_centre_of_the_bonded_atoms_when_clean_eV": -0.18, "largest_move_of_a_slab_atom_Å": 0.2, "wavenumbers_cm-1": "75 83 115 121 132 141 161 174 199 208 276 302 314 345 354 397 479 484 487 507 534 604 671 687 761 776 790 835 863 890 915 944 984 1020 1027 1043 1084 1105 1175 1211 1250 1268 1293 1307 1330 1356 1366 1411 1440 1445 2653 2759 2864 2912 2939 2962 3004 3007 3016 3075", "poses_and_their_eV_above_it_on_the_structures_mesh": [["Mo to 6 Mo; C to 2 Mo (×4); C to 1 Mo (×2); O to 2 Mo", 0.0], ["Mo to 6 Mo; C to 1 Mo (×5); H to 1 Mo; C to 2 Mo (×2); O to 2 Mo", 0.17], ["Mo to 6 Mo; C to 1 Mo (×5); H to 1 Mo; C to 2 Mo (×2); O to 2 Mo", 0.45], ["Mo to 6 Mo; C to 1 Mo (×3); C to 3 Mo; O to 2 Mo", 0.55], ["Mo to 6 Mo; C to 1 Mo (×3); C to 3 Mo; O to 2 Mo", 0.59], ["Mo to 6 Mo; C to 1 Mo (×4); C to 2 Mo (×2); O to 2 Mo", 0.64]], "structure_Å": "Mo1 0.00 0.00 0.72; C2 -3.10 -1.78 3.62; H3 -4.02 -1.42 4.08; H4 -2.91 -2.80 3.99; H5 -2.27 -1.15 3.97; C6 -3.20 -1.78 2.09; H7 -4.00 -2.48 1.77; H8 -2.25 -2.17 1.65; C9 -3.48 -0.40 1.52; C10 -4.89 0.02 1.66; H11 -5.53 -0.73 2.14; C12 -5.19 1.43 2.00; H13 -6.12 1.65 2.54; C14 -4.10 2.35 2.23; H15 -4.28 3.30 2.73; C16 -2.76 2.00 1.83; H17 -1.95 2.66 2.18; C18 -2.38 0.57 1.65; H19 -1.54 0.24 2.32; O20 0.79 -1.79 1.45; Mo(s) 2.12 0.56 -1.39; Mo(s) -0.29 -0.82 -1.53; Mo(s) -2.32 0.76 -0.55; Mo(s) 0.11 2.18 -0.69; Mo(s) -0.10 -3.03 0.11; Mo(s) 2.30 -1.57 0.08; Mo(s) -4.63 -0.50 -0.67; Mo(s) -6.60 1.06 0.07; Mo(s) -4.30 2.56 0.04; Mo(s) -1.85 3.79 0.05"}, "notes_on_the_results": {"doubts": ["It has a ring that lies on the slab, and holds its Mo by only one carbon, so it's well on the way to splitting."]}, "run_times": ["a search for a fragment's poses with the learned potential PET-MAD (119 atoms): 1,296 s on 16 vCPUs (AMD EPYC).", "relaxations with a learned potential, and not DFT (119 atoms): 40 s on one shared H100.", "rev-vdW-DF2 relaxation of a slab, 7 runs (99 to 119 atoms): 82 to 508 s each on 16 vCPUs (AMD EPYC, Intel Xeon).", "rev-vdW-DF2 single point on a slab, with a search for lower electronic states, 3 runs (99 to 119 atoms): 57 to 1,798 s each on 16 vCPUs (AMD EPYC, Intel Xeon).", "r²SCAN+rVV10 single point on a slab, with a search for lower electronic states, 2 runs (99 to 119 atoms): 197 to 295 s each on 16 vCPUs (AMD EPYC).", "optB88-vdW single point on a slab, with a search for lower electronic states, 2 runs (99 to 119 atoms): 90 to 132 s each on 16 vCPUs (AMD EPYC, Intel Xeon).", "RPBE single point on a slab, with a search for lower electronic states, 2 runs (99 to 119 atoms): 51 to 72 s each on 16 vCPUs (AMD EPYC, Intel Xeon).", "rev-vdW-DF2 force constants of an adsorbate by finite differences in the DFT code, 4 runs (119 atoms): 940 to 2,846 s each on 16 vCPUs (AMD EPYC, Intel Xeon)."]}